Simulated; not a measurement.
{"formula": "CsAg2NbCl8", "space_group": "P-1", "property": "band gap", "method": {"name": "HSE06, without phonons or spin–orbit coupling, but for the values that name the coupling", "program": "dft", "known_error": "In our tests on nine compounds of Cu with an early transition metal, HSE06 was usually too wide, by 0.3 eV on average, and in two such oxides of Ag it was within 0.25."}, "notes": ["Coordinates of k are in the reciprocal axes of the conventional cell."], "caution": "The crystal's structure or ground state is in some doubt; see the notes after the results.", "values": {"band_gap_eV": 1.04, "gap_type": "direct", "valence_top_at": "zone-boundary point k = (0.5, 0, −0.5)", "conduction_bottom_at": "zone-boundary point k = (0.5, 0, −0.5)", "least_direct_gap_eV": 1.04, "band_gap_with_spin_orbit_eV": 1.03}, "structure": {"cell": {"a": 6.256, "b": 7.036, "c": 8.176, "alpha": 104.56, "beta": 98.03, "gamma": 88.58}, "sites": [["Cs", "1a", 0, 0, 0], ["Ag", "2i", 0.5245, 0.4949, 0.8039], ["Nb", "1g", 0, 0.5, 0.5], ["Cl", "2i", 0.0376, 0.5207, 0.2177], ["Cl", "2i", 0.1921, 0.7976, 0.6097], ["Cl", "2i", 0.3243, 0.3169, 0.508], ["Cl", "2i", 0.5182, 0.7852, 0.0529]], "relaxed_in": "r²SCAN+rVV10", "starting_structure": "a calculated one from the Alexandria database"}, "ground_state": {"method": "r²SCAN+rVV10", "program": "dft", "energy_above_hull_meV_per_atom": 91, "band_gap_eV": 0.39, "magnetic_order": "none"}, "notes_on_the_results": {"notes": ["The gap with spin–orbit coupling is HSE06's, less the 0.01 eV that the coupling takes from the gap in r²SCAN on this structure.", "The remaining notes are on the crystal's structure and ground state.", "The crystal's relaxation moved far from the starting structure."]}, "run_times": {"this_property": ["HSE06 single point with band energies (12 atoms, 48 k-points, bands at 4 k-points): 24 s on 32 vCPUs (Intel Xeon).", "r²SCAN single point (12 atoms, 36 k-points): 16 s on 4 vCPUs (Intel Xeon).", "r²SCAN single point (12 atoms, 120 k-points): 11 s on 16 vCPUs (Intel Xeon).", "r²SCAN single point with band energies, 3 runs (12 atoms, 75 k-points): from 9 s (bands at 30 k-points) to 18 s (bands at 231 k-points) on 16 vCPUs (Intel Xeon), summing to 37 s.", "r²SCAN+SOC single point with band energies (12 atoms, 48 k-points, with a search for the band edges over many further k-points): 25 s on 16 vCPUs (Intel Xeon).", "Together these used 33 vCPU-minutes.", "Of these, the runs added for a study of the band edges with spin–orbit coupling (methods run: r²SCAN, r²SCAN+SOC) used 21 vCPU-minutes.", "A calculation may also rest on runs that weren't added for it."]}}